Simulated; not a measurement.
{"material": "amorphous Nb₆₂Ti₂₀Al₁₁Si₇ oxide", "nominal_atomic_percent": {"Al": 3.38, "Nb": 19.05, "O": 69.28, "Si": 2.15, "Ti": 6.14}, "how_its_cells_were_made": "The learned potential PET-MAD-S 1.6 cooled 6 melts of about 98 atoms (starting temperature 3200 to 4000 K) at 71 to 88 K/ps, with its pressure corrected to DFT's, to 45% of their starting temperature, and then to 300 K in a few ps. VASP, in r²SCAN+rVV10 without spin, then relaxed each glass's atoms and volume at 0 K. Springs kept the hot anions from pairing. So fast a quench leaves more disorder than a real glass has, and the composition may really crystallise or unmix.", "cell": "Number 4 of 6. One cell's values scatter about the glass's.", "atoms_in_the_cell": {"Al": 3, "Nb": 19, "O": 68, "Si": 2, "Ti": 6}, "structure": {"method": "A learned potential's quench, last relaxed in r²SCAN+rVV10 by our DFT code.", "cubic_cell_side_angstrom": 10.928, "positions_angstrom": {"Al": [[3.87, 8.1, 5.87], [7.22, 9.26, 5.84], [7.08, 1.86, 9.03]], "Nb": [[6.16, 5.16, 1.06], [0.44, 2.24, 6.8], [3.31, 3.19, 2.7], [10.12, 0.12, 1.14], [2.58, 0.3, 4.69], [6.75, 5.77, 5.41], [4.2, 6.22, 3.45], [1.2, 7.85, 1.09], [6.9, 5.3, 8.83], [10.0, 9.61, 4.11], [9.01, 3.81, 0.13], [2.81, 4.96, 6.23], [2.33, 10.51, 7.83], [2.7, 0.46, 0.44], [9.69, 6.63, 9.59], [4.25, 9.1, 2.13], [8.42, 9.56, 9.35], [6.23, 1.16, 3.94], [5.46, 8.83, 8.27]], "O": [[2.86, 9.69, 6.05], [0.15, 5.47, 3.88], [5.67, 1.7, 8.06], [2.39, 2.01, 3.95], [2.67, 5.54, 7.94], [7.77, 3.44, 9.24], [4.43, 10.43, 0.5], [8.44, 0.71, 8.71], [7.26, 9.53, 7.65], [4.89, 2.7, 3.52], [6.45, 9.54, 9.9], [6.0, 0.76, 2.16], [4.63, 0.94, 5.38], [2.22, 0.65, 9.62], [2.08, 6.79, 5.41], [3.66, 10.56, 3.29], [4.57, 6.3, 5.56], [10.37, 3.03, 3.93], [3.41, 2.05, 1.12], [10.77, 6.84, 0.45], [8.58, 5.94, 8.19], [9.63, 0.23, 2.9], [4.38, 4.77, 1.86], [8.6, 8.04, 10.67], [3.75, 7.79, 7.71], [4.08, 10.22, 8.48], [1.47, 3.8, 2.24], [9.44, 8.38, 8.46], [0.84, 10.6, 4.39], [7.24, 3.74, 1.26], [4.22, 7.27, 1.72], [8.0, 5.55, 10.6], [10.19, 4.69, 10.01], [4.03, 3.64, 6.42], [9.64, 2.04, 6.17], [0.41, 6.65, 8.72], [5.54, 4.97, 10.23], [10.85, 9.27, 1.5], [6.5, 1.45, 10.59], [8.74, 8.6, 2.99], [10.24, 10.4, 10.07], [5.98, 5.62, 3.61], [8.19, 4.7, 4.92], [6.13, 7.09, 8.74], [9.86, 4.29, 1.74], [1.79, 7.1, 2.77], [9.68, 1.88, 0.03], [2.33, 7.39, 10.51], [7.01, 6.77, 1.59], [6.84, 2.4, 5.6], [2.19, 1.2, 6.52], [6.77, 10.44, 4.58], [1.5, 8.99, 8.35], [6.12, 9.16, 1.87], [10.92, 8.01, 4.49], [9.0, 9.76, 5.57], [5.45, 8.89, 6.32], [0.27, 0.37, 7.75], [3.08, 4.81, 4.04], [1.25, 3.86, 6.17], [7.41, 7.44, 5.53], [0.05, 2.72, 8.51], [2.45, 9.46, 1.24], [8.19, 10.32, 0.67], [4.1, 8.14, 3.99], [0.98, 0.76, 1.2], [7.89, 2.02, 3.45], [6.36, 4.83, 7.06]], "Si": [[0.05, 4.13, 2.93], [0.98, 6.8, 4.19]], "Ti": [[7.81, 8.38, 1.5], [2.15, 7.22, 8.72], [8.71, 2.91, 4.75], [10.19, 1.09, 9.14], [5.26, 2.26, 6.45], [6.31, 10.92, 0.55]]}}, "density": {"method": "The volume that VASP's r²SCAN+rVV10 gave after the learned potential's quench.", "known_error": "It was 4% from the measured density (root mean square) in 45 oxide glasses and dense films.", "g_per_cm3": 4.17}, "thermal_conductivity": {"method": "Calculated by the harmonic theory of Allen and Feldman, in r²SCAN+rVV10 without spin, by our plane-wave PAW DFT code. That relaxed the cell's atoms again at its volume, to 0.003 eV/Å, and found its force constants by perturbation theory, at 500 eV and Γ. They were interpolated to 4×4×4 wavevectors, with the long-ranged forces of the Born charges. A mode's diffusivity sums its couplings to the others by the heat flux, and we gave that sum's delta function a Gaussian's standard deviation of 1.2 meV, which is four spacings of the lower half of the modes. The modes have Bose–Einstein statistics, and the structure is frozen at every temperature. Anharmonicity, the long free paths of sound waves, any electrons' heat and a film's interfaces are left out.", "known_error": "It usually reads low, and it failed its check on films. For about 55 bulk oxide glasses at room temperature, it gave a median 0.8 of the measured value, and 0.65 to 1.1 for eight in ten. About a quarter of those were measured as diffusivities, which we multiplied by our own heat capacities. For 19 oxide and nitride films the median was 0.8 too, but that range was 0.5 to 1.6, and it predicted the changes between one laboratory's films no better than assuming none. In–Zn and In–Ga–Zn oxides read 0.45 to 0.75, and no oxide of Hf or Zr could be checked. Other temperatures are nearly unchecked, and the cold values can be much lower still, as Si₃N₄'s was at 100 K.", "cautions": ["Some of these results are doubtful; see the notes after them."], "at_300_k_w_per_m_k": 0.899, "along_x_y_and_z_at_300_k_w_per_m_k": [0.955, 0.905, 0.837], "by_temperature_w_per_m_k": {"100 K": 0.439, "150 K": 0.611, "200 K": 0.737, "250 K": 0.83, "300 K": 0.899, "400 K": 0.989, "500 K": 1.04, "600 K": 1.08}, "notes_on_the_results": {"cautions": ["In this cell, some interpolated modes away from Γ are imaginary, and are left out."]}}, "dielectric_response": {"method": "Perturbation theory in r²SCAN+rVV10 by our DFT code, on a shifted 2×2×2 mesh, with the ions' part from the harmonic modes at Γ. One soft mode can dominate that part in a cell.", "known_error": "These weren't themselves checked against measurements. In 356 oxide cells both constants were a median 2% above those of a method in VASP, whose static constant erred by about 25% against measured oxides. That one was 1.6 to 1.8 times too high for five of nine films with much La or Zr, and only 0.4 to 0.6 of the four highest measured constants, those of Nb₂O₅, SrTa₂O₆, LaLuO₃ and a bismuth borate.", "electronic_dielectric_constant": 4.48, "static_dielectric_constant": 23.8, "mean_born_charges_e": {"Al": 3.51, "Nb": 6.08, "O": -2.43, "Si": 4.08, "Ti": 5.13}}, "run_times": ["r²SCAN+rVV10 relaxation, perturbation theory with a field and Allen–Feldman sums in our DFT code (98 atoms): 538 s on 16 vCPUs (AMD EPYC)."]}